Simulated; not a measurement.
{"formula": "Fe3Ni3Pd2", "space_group": "Pmmm", "property": "orbital make-up of the electronic states", "method": {"name": "r²SCAN, with Löwdin's projections of the states", "program": "our DFT code", "known_error": "In our tests on 61 crystals, our DFT code and VASP agreed within 0.05 eV on a centre and 1 point on a share nine times in ten, but another choice of orbitals often changes a share by 10 to 60% of itself, and typically moves a centre by 0.1 eV, or by 0.3 for an early metal's d and 0.7 for a metal's p."}, "notes": ["Our DFT code projects the states on free atoms' orbitals, made orthogonal by Löwdin's method, and our own script averages over energy, so counts and shares are approximate.", "A shell's centre is the mean energy of the middle 80% of its filled states, over all its element's atoms, and its marks are the means around their 10% and 90% points. Its count includes its share of the bonds, so a formally empty shell has one too.", "Energies are from the Fermi level, and states are counted down to −12 eV. A shell may have gaps between its marks, so its centre is a mean and needn't be a level. Weight in a distant band can pull a mark far out, and the centre too.", "Densities of states are of both spins, and are converged to about 5%, except beside narrow peaks and in dips. Those at the Fermi level are averaged over about 0.1 eV, so beside a steep edge they take in its tail.", "The rest of the states lies in shells that aren't named, such as most elements' outer s, or in no orbital, as between the atoms. Most metals' empty p shells aren't projected on, so their neighbours' counts and shares take in part of that weight.", "The remaining notes are on the crystal's structure and ground state.", "r²SCAN puts the magnetic metals Cr, Fe and Co too low in energy beside many of their compounds, so one that has been made can seem unstable, most of all where that element is among its competing phases.", "r²SCAN can give a metal moments that are too large, or that the real one lacks, and can choose the wrong order."], "values": {"filled_shells": {"Fe 3d": {"electrons_per_atom": 6.6, "centre_eV": -3.36, "lower_mark_eV": -5.4, "upper_mark_eV": -1.1}, "Ni 3d": {"electrons_per_atom": 8.8, "centre_eV": -2.21, "lower_mark_eV": -4.3, "upper_mark_eV": -1.0}, "Pd 4d": {"electrons_per_atom": 9.3, "centre_eV": -3.91, "lower_mark_eV": -5.6, "upper_mark_eV": -1.6}}, "states_at_the_fermi_level_per_eV_per_atom": 0.55, "mean_states_per_eV_per_atom_in_ranges_from_the_fermi_level": {"−1.5 to 0 eV": 1.07, "−0.3 to 0 eV": 0.46, "0 to 0.3 eV": 0.61, "0 to 1.5 eV": 0.86}, "shares_at_the_fermi_level_percent": {"Fe 3d": 38, "Ni 3d": 32, "Pd 4d": 8, "the rest": 22}, "states_at_the_fermi_level_per_eV_per_atom_of_its_element": {"Fe 3d": 0.56, "Ni 3d": 0.46, "Pd 4d": 0.18}}, "structure": {"cell": {"a": 3.654, "b": 3.69, "c": 7.3}, "sites": [["Fe", "1a", 0, 0, 0], ["Fe", "2s", 0.5, 0, 0.2539], ["Ni", "1c", 0, 0, 0.5], ["Ni", "1f", 0.5, 0.5, 0], ["Ni", "1h", 0.5, 0.5, 0.5], ["Pd", "2r", 0, 0.5, 0.2533]], "relaxed_in": "r²SCAN", "starting_structure": "a calculated one from the Alexandria database"}, "ground_state": {"method": "r²SCAN", "program": "our DFT code", "energy_above_hull_meV_per_atom": 39, "magnetic_order": "ferromagnetic"}, "notes_on_the_results": {"notes": ["Within 1.5 eV of the Fermi level the density of states, per eV and atom and averaged over about 0.1 eV, is highest (2.81) at the lower end of that range. Within 1.5 eV of the Fermi level it is lowest (0.43) at −0.15 eV."]}, "run_times": {"this_property": ["Our DFT code, r²SCAN single point with density of states (8 atoms, 500 k-points, 2,916-point k-mesh for the density of states, spin-polarised): 60 s on 16 vCPUs (AMD EPYC)."]}}